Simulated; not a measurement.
{"formula": "K2Zr(BO3)2", "space_group": "R-3m", "property": "spin–orbit splittings at the band edges", "method": {"name": "r²SCAN with spin–orbit coupling", "program": "dft", "known_error": "In our tests on 11 semiconductors with no atom heavier than tellurium, r²SCAN's split-off energies were typically 5% under the measured ones (in Carrier and Wei, arXiv:cond-mat/0403409), while its gaps are usually too narrow, and its spin splittings have had only one test against measurement (Sakano et al., arXiv:1205.3005)."}, "notes": ["The bands, and so the gap, were made self-consistent with spin–orbit coupling, with no atom moved.", "The crystal has an inversion, which with time reversal keeps every level twofold, so no band's spins are split.", "The remaining notes are on the crystal's structure and ground state.", "The gap in r²SCAN is typically 20 to 30% too narrow, by our tests."], "values": {"r²SCAN_gap_without_the_coupling_eV": 4.14, "r²SCAN_gap_with_the_coupling_eV": 4.14, "valence_top_at": "Γ", "conduction_bottom_at": "Γ", "valence_spin_splitting_meV": 0, "valence_spin_splitting_coefficient_α_eV_Å": 0, "conduction_spin_splitting_meV": 0, "conduction_spin_splitting_coefficient_α_eV_Å": 0}, "structure": {"cell": {"a": 5.297, "c": 17.456}, "sites": [["K", "6c", 0, 0, 0.21], ["Zr", "3a", 0, 0, 0], ["B", "6c", 0, 0, 0.404], ["O", "18h", 0.15, 0.85, 0.5955]], "relaxed_in": "r²SCAN", "starting_structure": "a measured one from the Crystallography Open Database"}, "ground_state": {"method": "r²SCAN", "program": "dft", "energy_above_hull_meV_per_atom": 0, "magnetic_order": "none"}, "notes_on_the_results": {"notes": ["Without the coupling, neither edge is a threefold level that lies clear of the other bands, so no split-off energy is given."]}, "run_times": {"this_property": ["r²SCAN+SOC single point with band energies (11 atoms, 108 k-points, with a search for the band edges over many further k-points): 6 s on 16 vCPUs (AMD EPYC)."]}}